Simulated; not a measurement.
{"formula": "Cu3Au2", "space_group": "C2/m", "property": "Bader charges", "method": {"name": "r²SCAN, with Bader's analysis of the density", "program": "our DFT code", "known_error": "In our tests on over 100 crystals, our DFT code's and VASP's mean charges of an element differed by 0.01 e in the median, and by about 0.3 e at most, in perchlorates, where our DFT code's match a calculation with all the electrons."}, "notes": ["A Bader charge is not an oxidation state: in a salt it's usually smaller, and in an alloy it also counts how the atoms share the space.", "Our own script averages the atoms' charges, and gives any maximum of the density on a bond between two like atoms of a non-metal or metalloid to those atoms.", "Electrons between the atoms, as in an electride, count as an atom's unless the density has a maximum there.", "The values leave out spin–orbit coupling."], "values": {"mean_charges_e": {"Cu": 0.28, "Au": -0.42}, "mean_basin_volumes_Å3": {"Cu": 11.4, "Au": 18.0}}, "structure": {"cell": {"a": 8.503, "b": 3.797, "c": 6.021, "beta": 133.78}, "sites": [["Cu", "2a", 0, 0, 0], ["Cu", "4i", 0.1984, 0, 0.5944], ["Au", "4i", 0.412, 0, 0.2022]], "relaxed_in": "r²SCAN", "starting_structure": "a calculated one from the Alexandria database"}, "ground_state": {"method": "r²SCAN", "program": "our DFT code", "energy_above_hull_meV_per_atom": 18, "magnetic_order": "none"}, "notes_on_the_results": {"notes": ["The remaining notes are on the crystal's structure and ground state.", "Another structure of this formula, one from OQMD in space group P4/m, lies 9 meV per atom below the crystal."]}, "run_times": {"this_property": ["Our DFT code, r²SCAN single point with Bader charges (5 atoms, 1,296 k-points): 30 s on 4 vCPUs (AMD EPYC)."]}}